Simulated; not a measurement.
{"formula": "KAgCoCl5", "space_group": "C2/c", "property": "relaxed structure and formation energy", "method": {"name": "r²SCAN+U+rVV10 (U = 2.3 eV on Co)", "program": "dft", "known_error": "On oxides and halides with a U in our tests, it missed measured formation enthalpies by 0.03 eV per atom and volumes by 2% on average. Its competing phases and elements may have used any of our builds. Put on one zero, their energies agreed within 0.13 meV per atom in nine of ten, but about one magnetic run in fifty ended in another state."}, "notes": ["The hull is built from a list of measured and predicted phases of these elements, in the same method. Most of those were relaxed by a learned potential and then loosely by DFT, which in a few left the potential's cell as it was.", "The energies of the metals with a U, and of O₂, F₂ and Cl₂, each have a shift that is fitted to measured formation enthalpies.", "A label such as Cl1 counts that element's sites, in the structure's order.", "The formation energy is relative to bcc K, fcc Ag, Co's fitted energy and Cl₂'s fitted energy.", "Our list of phases has no other structure of this formula, so none was compared.", "A non-collinear magnetic order, of which none was calculated, may be lower.", "Its gap is called direct or indirect in the zone of the magnetic cell, which is twice as large as the crystal's primitive cell and folds its bands.", "In our tests on five chlorides and bromides, the gap in r²SCAN with a U was up to 1.5 eV too narrow.", "r²SCAN+U+rVV10 can choose the wrong magnetic order, or give one to a crystal that really has none."], "caution": "Some of these results are doubtful; see the notes after them.", "values": {"formation_energy_eV_per_atom": -1.134, "energy_above_hull_meV_per_atom": 50, "band_gap_eV": 0.35, "gap_is_direct": true, "least_direct_gap_eV": 0.35, "density_g_per_cm3": 3.08, "volume_Å3_per_atom": 25.8, "magnetic_order": "antiferromagnetic", "kind_of_order_is_decided_in_this_method": false, "net_moment_μB_per_formula_unit": 0.0, "dimensions_of_bonding": 3, "is_polar": false, "nearest_neighbours_Å": {"Co–Cl": 2.26, "Ag–Cl": 2.39, "K–Cl": 3.12}, "neighbours": {"K": "9 Cl (5 at 3.12 to 3.16 and 4 at 3.56 to 3.57 Å)", "Ag": "6 Cl (2 at 2.39, 2 at 2.51 and 2 at 2.93 Å) [AgCl₆ octahedron, uneven bonds, angles 84 to 96°]", "Co": "4 Cl (2 at 2.26 and 2 at 2.29 Å) [CoCl₄ tetrahedron, angles 102 to 115°]", "Cl1": "2 Ag at 2.39 Å (136° apart) and 1 K at 3.16 Å", "Cl2": "1 Co at 2.29 Å, 1 Ag at 2.51 Å (Co–Cl–Ag 116°) and 2 K at 3.12 and 3.57 Å", "Cl3": "1 Co at 2.26 Å, 1 Ag at 2.93 Å and 2 K at 3.15 and 3.56 Å"}, "shortest_distances_of_other_pairs_Å": {"K–Co": 3.78}, "lowest_mixture_of_other_formulas": [{"formula": "KAgCl3", "space_group": "Pnma", "share_of_atoms": 0.625, "formation_energy_eV_per_atom": -1.258, "structure_is_from": "Alexandria"}, {"formula": "CoCl2", "space_group": "R-3m", "share_of_atoms": 0.375, "formation_energy_eV_per_atom": -1.06, "structure_is_from": "the Materials Project"}], "energy_above_that_mixture_meV_per_atom": 50}, "structure": {"cell": {"a": 8.836, "b": 11.266, "c": 8.869, "beta": 110.76}, "sites": [["K", "4e", 0, 0.3607, 0.25], ["Ag", "4a", 0, 0, 0], ["Co", "4e", 0, 0.6966, 0.25], ["Cl", "4e", 0, 0.0802, 0.25], ["Cl", "8f", 0.1301, 0.194, 0.6156], ["Cl", "8f", 0.1718, 0.4149, 0.949]], "relaxed_in": "r²SCAN+U+rVV10 (U = 2.3 eV on Co)", "before_relaxation": {"source": "a calculated one from the Alexandria database", "space_group": "C2/c", "cell": {"a": 9.054, "b": 12.054, "c": 8.959, "beta": 111.02}, "sites": [["K", "4e", 0, 0.3416, 0.25], ["Ag", "4a", 0, 0, 0], ["Co", "4e", 0, 0.6772, 0.25], ["Cl", "4e", 0, 0.0825, 0.25], ["Cl", "8f", 0.1201, 0.2167, 0.6278], ["Cl", "8f", 0.1662, 0.4297, 0.9332]]}}, "notes_on_the_results": {"notes": ["DFT reaches this structure both by itself and after a learned potential has taken the relaxation's first steps. No distortion of lower symmetry was looked for, except any that an order of spins or orbitals brings, so the crystal may be unstable against one.", "Through its 6 Cl, Ag shares corners with 2 Ag (Ag–Cl–Ag 136°) and 4 Co. Through its 4 Cl, Co shares corners with 4 Ag. That count leaves out K.", "The magnetic order is undecided, since the lowest states are too close to rank with confidence.", "Occupations of the d shells' natural orbitals, out of 1 for each spin, with U = 2.3 eV on Co: Co, majority 1.00 × 3, 0.99 × 2 and minority 0.99, 0.98, 0.12 × 2, 0.10.", "The electrons with a U may settle in several states, and this is the lowest that a search found in this cell."]}, "run_times": {"relaxation_and_ground_state": ["The learned potential PET-OMat, first guess at the structure, which DFT may not use (16 atoms): 7 s on 4 vCPUs (AMD EPYC).", "r²SCAN+U+rVV10 single point, 23 runs (spin-polarised): from 7 s (16 atoms, 3×3×3 k-mesh) to 2.5 min (16 atoms, 240 k-points) on 16 vCPUs, summing to 12 min.", "r²SCAN+U+rVV10 single point, 2 runs (16 atoms): 15 s (48 k-points, light settings) and 23 s (24 k-points, spin-polarised) on 4 vCPUs (Intel Xeon).", "r²SCAN+U+rVV10 search for the lowest filling of the orbitals, 3 runs (spin-polarised, light settings): from 2.1 min (32 atoms, 4 k-points) to 5.5 min (16 atoms, 9 k-points) on 4 vCPUs (Intel Xeon), summing to 11 min.", "r²SCAN+U+rVV10 relaxation, 3 runs (16 atoms, spin-polarised): from 13 s (45 k-points, 2 steps) to 58 s (100 k-points, 8 steps) on 16 vCPUs (Intel Xeon), summing to 1.7 min.", "r²SCAN+U+rVV10 single point (16 atoms, 96 k-points, spin-polarised): 4.2 min on 16 vCPUs (Intel Xeon).", "r²SCAN+U+rVV10 single point with band energies, 2 runs (32 atoms, 120 k-points, spin-polarised): 4.2 min (bands at 70 k-points) and 5.2 min (bands at 46 k-points) on 16 vCPUs (Intel Xeon).", "Together these used 7.9 vCPU-hours."]}}